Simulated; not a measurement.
{"formula": "Ca(OH)2", "space_group": "C2/c", "property": "Bader charges", "method": {"name": "r²SCAN, with Bader's analysis of the density", "program": "our DFT code", "known_error": "In our tests on over 100 crystals, our DFT code's and VASP's mean charges of an element differed by 0.01 e in the median, and by about 0.3 e at most, in perchlorates, where our DFT code's match a calculation with all the electrons."}, "notes": ["A Bader charge is not an oxidation state: in a salt it's usually smaller, and in an alloy it also counts how the atoms share the space.", "Our own script averages the atoms' charges, and gives any maximum of the density on a bond between two like atoms of a non-metal or metalloid to those atoms.", "The remaining notes are on the crystal's structure and ground state.", "The gap in r²SCAN is typically 20 to 30% too narrow, by our tests."], "values": {"mean_charges_e": {"Ca": 1.62, "O": -1.36, "H": 0.55}, "mean_basin_volumes_Å3": {"Ca": 11.8, "O": 15.9, "H": 2.4}}, "structure": {"cell": {"a": 9.551, "b": 7.06, "c": 6.177, "beta": 111.8}, "sites": [["Ca", "8f", 0.183, 0.1305, 0.2169], ["O", "8f", 0.0994, 0.171, 0.527], ["O", "8f", 0.1576, 0.4097, 0.9974], ["H", "8f", 0.0418, 0.2512, 0.5905], ["H", "8f", 0.0824, 0.4954, 0.4253]], "relaxed_in": "r²SCAN", "starting_structure": "a calculated one from the Open Quantum Materials Database"}, "ground_state": {"method": "r²SCAN", "program": "our DFT code", "energy_above_hull_meV_per_atom": 20, "magnetic_order": "none"}, "notes_on_the_results": {"notes": ["The remaining notes are on the crystal's structure and ground state.", "The crystal lies 20 meV per atom above another structure of this formula, a measured one (COD 1001769) in space group P-3m1."]}, "run_times": {"this_property": ["Our DFT code, r²SCAN single point with Bader charges (20 atoms, 192 k-points): 7 s on 16 vCPUs (AMD EPYC)."]}}